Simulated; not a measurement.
{"formula": "Ba8RhCuAu2", "space_group": "P2/m", "property": "Bader charges", "method": {"name": "r²SCAN, with Bader's analysis of the density", "program": "our DFT code", "known_error": "In our tests on over 100 crystals, our DFT code's and VASP's mean charges of an element differed by 0.01 e in the median, and by about 0.3 e at most, in perchlorates, where our DFT code's match a calculation with all the electrons."}, "notes": ["Sites are numbered by element in the order of the structure's list, and are given only where an element's atoms differ by 0.05 e or more.", "A Bader charge is not an oxidation state: in a salt it's usually smaller, and in an alloy it also counts how the atoms share the space.", "Our own script averages the atoms' charges, and gives any maximum of the density on a bond between two like atoms of a non-metal or metalloid to those atoms.", "Electrons between the atoms, as in an electride, count as an atom's unless the density has a maximum there.", "The values leave out spin–orbit coupling."], "values": {"mean_charges_e": {"Ba": 0.88, "Rh": -2.06, "Cu": -1.54, "Au": -1.74}, "charges_of_unlike_sites_e": {"Ba1": 0.9, "Ba2": 0.92, "Ba3": 0.86}, "mean_basin_volumes_Å3": {"Ba": 44.1, "Rh": 48.2, "Cu": 48.9, "Au": 54.5}}, "structure": {"cell": {"a": 7.623, "b": 9.538, "c": 7.689, "beta": 89.95}, "sites": [["Ba", "2m", 0.2767, 0, 0.2935], ["Ba", "2n", 0.2914, 0.5, 0.3081], ["Ba", "4o", 0.2015, 0.2366, 0.8141], ["Rh", "1a", 0, 0, 0], ["Cu", "1b", 0, 0.5, 0], ["Au", "2l", 0.5, 0.2465, 0.5]], "relaxed_in": "r²SCAN", "starting_structure": "a calculated one from the Alexandria database"}, "ground_state": {"method": "r²SCAN", "program": "our DFT code", "energy_above_hull_meV_per_atom": 22, "magnetic_order": "none"}, "run_times": {"this_property": ["Our DFT code, r²SCAN single point with Bader charges (12 atoms, 160 k-points): 17 s on 16 vCPUs (AMD EPYC)."]}}